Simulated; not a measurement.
{"formula": "Ag3PS4", "space_group": "Pmn2_1", "property": "point defect", "of": {"defect": "interstitial Ag"}, "method": {"name": "DD-RSH-CAM supercell at one k-point, with the atoms held where r²SCAN left them after a search in PBEsol, and corrected for its size", "program": "VASP 6.6.1, with our DFT code for the band gap and the permittivities, and pydefect 0.10.1 for the correction", "known_error": "This sort of defect wasn't checked systematically, but donors' levels deeper than 0.1 eV were 0.4 eV from measured ones on average, and anion vacancies' 0.2 eV."}, "notes": ["Charges from +3 to −1 were calculated, in a supercell of 48 atoms whose images lie 9.5 Å apart. There, at one mean-value k-point, away from Γ, VASP relaxed nine defect structures with PBEsol, and then, with r²SCAN, the best at each charge that the defect held. A relaxation stops, often at its first step in the second functional, once it is predicted to gain under 4 meV more in the first or 8 meV in the second, and that gain is counted. One that runs out of steps may have up to 50 meV left. The size correction (after Kumagai and Oba) uses a static permittivity of 8.8 to 9.7 by axis.", "Where Ag has a partly filled d or f shell, its levels are less sure, since its structures and spins are r²SCAN's, and a hybrid too can misplace such a shell.", "Only its likeliest places were calculated, so a lower one may have been missed. Only the nearest neighbours are listed, so longer bonds may be left out.", "The remaining notes are on the crystal's structure and ground state.", "r²SCAN puts Cu's and Ag's filled d levels too high, so such a compound's gap is typically 0.6 to 1.1 eV too narrow, and can close."], "structure": {"cell": {"a": 7.64, "b": 6.902, "c": 6.518}, "sites": [["Ag", "2a", 0, 0.1469, 0], ["Ag", "4b", 0.2245, 0.3006, 0.4476], ["P", "2a", 0, 0.806, 0.4711], ["S", "2a", 0, 0.0776, 0.6022], ["S", "2a", 0, 0.8084, 0.157], ["S", "4b", 0.2202, 0.6577, 0.5694]], "relaxed_in": "r²SCAN", "starting_structure": "a measured one from the Crystallography Open Database"}, "values": {"host_band_gap_eV": 2.67, "stable_charges": [1, -1], "transition_levels": [{"charges": "+1/-1", "above_valence_band_eV": 2.06, "below_conduction_band_eV": 0.61}]}, "ground_state": {"method": "r²SCAN", "program": "our DFT code", "energy_above_hull_meV_per_atom": 0, "magnetic_order": "none"}, "notes_on_the_results": {"notes": ["VASP then ran DD-RSH-CAM on three of the defect's structures and on the perfect cell, with the atoms held. Those are the states that were stable in r²SCAN or might become so, and the hybrid hasn't tested any other charge. The valence-band top is the perfect cell's highest level, moved by r²SCAN's step from its k-point to the true top, and the gap of 2.7 eV is DD-RSH-CAM's by our DFT code. DD-RSH-CAM's share of exact exchange falls from 100% at short range to 16% at long range, which is the inverse of the crystal's electronic permittivity, and is half way between at 0.4 Å.", "As the Fermi level rises through the gap, the defect's charge goes from +1 to −1. (+1/−1) lies 2.06 eV above the valence-band top and 0.61 eV below the conduction-band bottom. It takes more than one electron at once (negative U), and there the charge 0 lies 0.32 eV higher.", "Counting from the valence-band top, the study from r²SCAN's energies, in HSE06's gap of 2.2 eV, has (+1/−1) at 1.60 eV. That puts (+1/−1) 0.64 eV below HSE06's conduction-band bottom.", "At a charge of +1, it has 6 S at 2.72 to 3.20 Å and 5 Ag at 2.77 to 3.14 Å. At a charge of −1, it has 4 S at 2.47 to 2.95 Å and 3 Ag at 2.76 to 2.97 Å, and 3 S atoms have moved 0.7 to 0.8 Å off their sites."]}, "run_times": {"this_property": ["Our DFT code, r²SCAN DFPT permittivity and Born charges with their ground state (16 atoms, 48 k-points, further k-points of its own for the field's response): 68 s on 16 vCPUs (AMD EPYC).", "Our DFT code, RPA@r²SCAN dielectric matrix at one q-point with its ground state (16 atoms, 2 k-points, 1,434 empty bands, 150 eV screening cutoff): 40 s on 16 vCPUs (AMD EPYC).", "Our DFT code, DD-RSH-CAM single point (16 atoms, 36 k-points): 78 s on 16 vCPUs (AMD EPYC).", "Our DFT code, r²SCAN single point (16 atoms, 36 k-points): 15 s on 4 vCPUs (AMD EPYC).", "Our DFT code, HSE06 single point (16 atoms, 36 k-points): 75 s on 16 vCPUs (AMD EPYC).", "Our DFT code, r²SCAN single point with band energies (16 atoms, 54 k-points, bands at 4 k-points): 18 s on 4 vCPUs (AMD EPYC).", "Our DFT code, r²SCAN DFPT Γ-point phonons, permittivity and Born charges with their ground state (16 atoms, 48 k-points, further k-points of its own for the field's response): 1.9 min on 16 vCPUs (AMD EPYC).", "pydefect, finite-size charge corrections, 19 runs: 2 to 3 s each on 4 vCPUs, summing to 39 s.", "Its runs, timed or not, include those on the perfect crystal, and the semilocal search for the defect's structures."]}}